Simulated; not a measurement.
{"formula": "Ag2ICl6", "space_group": "C2/c", "property": "orbital make-up of the electronic states", "method": {"name": "r²SCAN+rVV10, with Löwdin's projections of the states", "program": "our DFT code", "known_error": "In our tests on 61 crystals, our DFT code and VASP agreed within 0.05 eV on a centre and 1 point on a share nine times in ten, but another choice of orbitals often changes a share by 10 to 60% of itself, and typically moves a centre by 0.1 eV, or by 0.3 for an early metal's d and 0.7 for a metal's p."}, "notes": ["Our DFT code projects the states on free atoms' orbitals, made orthogonal by Löwdin's method, and our own script averages over energy, so counts and shares are approximate.", "A shell's centre is the mean energy of the middle 80% of its filled states, over all its element's atoms, and its marks are the means around their 10% and 90% points. Its count includes its share of the bonds, so a formally empty shell has one too.", "Energies are from the Fermi level, and states are counted down to −12 eV, or −17 for I 5p and Cl 3p. A shell may have gaps between its marks, so its centre is a mean and needn't be a level. Weight in a distant band can pull a mark far out, and the centre too.", "Densities of states are of both spins, and are converged to about 5%, except beside narrow peaks and in dips. Those at the Fermi level are averaged over about 0.1 eV, so beside a steep edge they take in its tail.", "The rest of the states lies in shells that aren't named, such as most elements' outer s, or in no orbital, as between the atoms. Most metals' empty p shells aren't projected on, so their neighbours' counts and shares take in part of that weight.", "These states are calculated without spin–orbit coupling, which would split I 5p."], "caution": "The crystal's structure or ground state is in some doubt; see the notes after the results.", "structure": {"cell": {"a": 11.445, "b": 17.313, "c": 5.073, "beta": 94.88}, "sites": [["Ag", "8f", 0.1361, 0.0792, -0.0023], ["I", "4e", 0, 0.6765, 0.25], ["Cl", "8f", 0.1142, 0.4221, 1.0115], ["Cl", "8f", 0.113, 0.2201, 0.0427], ["Cl", "8f", 0.1337, 0.0677, 0.498]], "relaxed_in": "r²SCAN+rVV10", "starting_structure": "a calculated one from the Alexandria database"}, "values": {"filled_shells": {"Ag 4d": {"electrons_per_atom": 9.7, "centre_eV": -2.94, "lower_mark_eV": -4.6, "upper_mark_eV": -1.2}, "I 5p": {"electrons_per_atom": 4.0, "centre_eV": null, "lower_mark_eV": null, "upper_mark_eV": -0.7}, "Cl 3p": {"electrons_per_atom": 5.4, "centre_eV": -2.67, "lower_mark_eV": -5.2, "upper_mark_eV": -0.9}}, "states_at_the_fermi_level_per_eV_per_atom": 0.36, "mean_states_per_eV_per_atom_in_ranges_from_the_fermi_level": {"−1.5 to 0 eV": 0.77, "−0.3 to 0 eV": 0.36, "0 to 0.3 eV": 0.37, "0 to 1.5 eV": 0.074}, "shares_at_the_fermi_level_percent": {"Cl 3p": 58, "Ag 4d": 38, "I 5p": 2, "the rest": 3}, "states_at_the_fermi_level_per_eV_per_atom_of_its_element": {"Ag 4d": 0.62, "I 5p": 0.073, "Cl 3p": 0.32}}, "ground_state": {"method": "r²SCAN+rVV10", "program": "our DFT code", "energy_above_hull_meV_per_atom": 40, "magnetic_order": "none"}, "notes_on_the_results": {"notes": ["Part of I 5p lies far down, among the s bands, which pull its lower mark down to −9.2 eV, and can pull its centre too, which comes out at −4.07 eV, so neither is given as a value.", "Within 1.5 eV of the Fermi level the density of states, per eV and atom and averaged over about 0.1 eV, is highest (1.49) at the lower end of that range. Within 1.5 eV of the Fermi level it is lowest (0.000) at +1.10 eV.", "The remaining notes are on the crystal's structure and ground state.", "By the formula's charges, there are holes on its Ag or its anions, which r²SCAN+rVV10 may spread too far. So the real crystal may have moments or a gap, as most other salts with such holes do in our calculations."]}, "run_times": {"this_property": ["Our DFT code, r²SCAN+rVV10 single point with density of states (18 atoms, 112 k-points, 637-point k-mesh for the density of states): 64 s on 16 vCPUs (Intel Xeon)."]}}